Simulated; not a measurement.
{"formula": "C4H5BrN2S", "space_group": "Pca2_1", "property": "relaxed structure and formation energy", "method": {"name": "r²SCAN+rVV10", "program": "dft", "known_error": "On molecular and organic crystals with hydrogen in our tests, none with a Hubbard U, it put 14 formation energies 0.1 eV per atom below their measured enthalpies, and made volumes 5% too small, on average. Its competing phases and elements may have used any of our builds. Put on one zero, their energies agreed within 0.13 meV per atom in nine of ten, but about one magnetic run in fifty ended in another state."}, "notes": ["The hull is built from a list of measured and predicted phases of these elements, in the same method. Most of those were relaxed by a learned potential and then loosely by DFT, which in a few left the potential's cell as it was.", "The formation energy leaves out zero-point energy, which matters with so much hydrogen, and in our tests those of compounds rich in N–H bonds lay 0.06 to 0.19 eV per atom below their measured enthalpies.", "The cohesive energy is relative to free atoms, and not to free molecules.", "An organic compound can lie far above the hull and still keep, since its bonds change only over high barriers.", "The groups are judged by their atoms' distances, and leave out bonds to metals.", "A label such as C1 counts that element's sites, in the structure's order.", "The formation energy is relative to graphite, H₂ molecules, N₂ molecules, orthorhombic S₈ and solid Br₂.", "Another structure of this formula may hold other molecules, as an isomer does, and then isn't a form of the same compound.", "In a crystal of molecules, the gap in r²SCAN+rVV10 was typically 35 to 45% narrower than by G₀W₀ in our tests."], "structure": {"cell": {"a": 13.971, "b": 4.582, "c": 10.317}, "sites": [["C", "4a", 0.0767, 0.0852, 0], ["C", "4a", 0.081, 0.8771, 0.9033], ["C", "4a", 0.1711, 0.7977, 0.8625], ["C", "4a", 0.2475, 0.1107, 0.0174], ["H", "4a", 0.0101, 0.1691, 0.039], ["H", "4a", 0.0172, 0.7838, 0.8612], ["H", "4a", 0.1486, 0.3505, 0.1241], ["H", "4a", 0.1844, 0.6415, 0.7852], ["H", "4a", 0.1845, 0.8421, 0.3838], ["N", "4a", 0.1567, 0.1985, 0.0495], ["N", "4a", 0.2492, 0.9103, 0.9188], ["S", "4a", 0.1548, 0.232, 0.5906], ["Br", "4a", 0.0783, 0.6493, 0.255]], "relaxed_in": "r²SCAN+rVV10", "before_relaxation": {"source": "a measured one from the Crystallography Open Database", "space_group": "Pca2_1", "cell": {"a": 14.026, "b": 4.635, "c": 10.54}, "sites": [["C", "4a", 0.0777, 0.0796, 0], ["C", "4a", 0.0829, 0.8815, 0.9047], ["C", "4a", 0.1717, 0.8021, 0.8656], ["C", "4a", 0.246, 0.1046, 0.0191], ["H", "4a", 0.019, 0.148, 0.0347], ["H", "4a", 0.033, 0.797, 0.8527], ["H", "4a", 0.153, 0.329, 0.1237], ["H", "4a", 0.187, 0.669, 0.7987], ["H", "4a", 0.196, 0.859, 0.3947], ["N", "4a", 0.1561, 0.1889, 0.0531], ["N", "4a", 0.2494, 0.9115, 0.9235], ["S", "4a", 0.1567, 0.2264, 0.5933], ["Br", "4a", 0.0833, 0.6332, 0.2589]]}}, "values": {"formation_energy_eV_per_atom": -0.107, "energy_above_hull_meV_per_atom": 215, "cohesive_energy_eV_per_atom": 4.47, "band_gap_eV": 2.35, "gap_is_direct": false, "least_direct_gap_eV": 2.41, "density_g_per_cm3": 1.94, "volume_Å3_per_atom": 12.7, "magnetic_order": "none", "covalent_groups_of_non_metals_per_formula_unit": {"C4H5N2S": 1}, "dimensions_of_bonding": 0, "is_polar": true, "nearest_neighbours_Å": {"H–N": 1.04, "C–H": 1.08, "C–N": 1.33, "C–S": 1.66, "H–Br": 2.16}, "neighbours": {"C1 and C3": "1 H at 1.08 to 1.09 Å, 1 N at 1.33 to 1.34 Å and 1 C at 1.38 Å (N–C–C 121°)", "C2": "1 H at 1.08 Å and 2 C at 1.38 Å (C–C–C 116°)", "C4": "2 N at 1.37 Å (113° apart) and 1 S at 1.66 Å", "H1, H2 and H4": "1 C at 1.08 to 1.09 Å", "H3 and H5": "1 N at 1.04 Å, facing 1 Br at 2.16 to 2.18 Å (N–H···Br 159 to 160°)", "N1 and N2": "1 H at 1.04 Å and 2 C at 1.33 to 1.37 Å (C–N–C 124 to 125°)", "S": "1 C at 1.66 Å", "Br": "2 H at 2.16 and 2.18 Å (109° apart)"}, "lowest_mixture_of_other_formulas": [{"formula": "NH4Br", "space_group": "P-43m", "share_of_atoms": 0.462, "formation_energy_eV_per_atom": -0.6, "structure_is_from": "the Materials Project"}, {"formula": "C", "share_of_atoms": 0.308}, {"formula": "(NH4)2S5", "space_group": "P2_1/c", "share_of_atoms": 0.144, "formation_energy_eV_per_atom": -0.3, "structure_is_from": "the Materials Project"}, {"formula": "N2", "space_group": "P4_2/mnm", "share_of_atoms": 0.058, "formation_energy_eV_per_atom": -0.047, "structure_is_from": "the Materials Project"}, {"formula": "S", "share_of_atoms": 0.029}], "energy_above_that_mixture_meV_per_atom": 215}, "measured": ["Measured at an unlisted temperature: a = 14.026 Å, b = 4.635 Å and c = 10.540 Å (Owczarzak et al., CrystEngComm, 2013; COD 7209798). The relaxed volume is 3.6% smaller. In the measured cell, the relaxed fractional coordinates put every atom but H within 0.11 Å of its measured place, and every H within 0.26 Å. A measured place of H is often rough, above all where it was found with X-rays, which hardly see H and put it too near the atom that it is bonded to.", "Measured: volume 13.18 Å³/atom (293 K, diffraction)."], "notes_on_the_results": {"notes": ["DFT reaches this structure both by itself and after a learned potential has taken the relaxation's first steps. No distortion of lower symmetry was looked for, except any that an order of spins or orbitals brings, so the crystal may be unstable against one.", "The strongest bonds, judged by their lengths, form separate C₄H₅N₂S groups and single Br atoms, and the shortest contact between those is H–Br at 2.16 Å. Between atoms other than H it is N–Br at 3.16 Å.", "Another structure of this formula, in space group Pbca, lies 1 meV per atom below the crystal, which counts as a tie, and its volume is about 2% smaller.", "The relaxed crystal is itself among the listed phases, and the Materials Project or the COD lists a sample in its space group.", "No moments survive from a start with parallel spins.", "The band gap is indirect, from the zone-boundary point k = (0.5, 0, 0) to a point near k = (0, 0.33, 0). The least direct gap lies at a point near k = (0.33, 0, 0). Here k is in the reciprocal axes of the conventional cell."]}, "run_times": {"relaxation_and_ground_state": ["The learned potential PET-MAD, first guess at the structure, which DFT may not use (52 atoms): 27 s on 4 vCPUs (AMD EPYC).", "r²SCAN+rVV10 single point, 2 runs (52 atoms, 16 k-points, spin-polarised): 18 to 24 s each on 16 vCPUs (AMD EPYC).", "r²SCAN+rVV10 relaxation, 4 runs (52 atoms): from 14 s (16 k-points, 2 steps) to 35 s (16 k-points, 12 steps) on 16 vCPUs (AMD EPYC), summing to 89 s.", "r²SCAN+rVV10 single point with band energies, 3 runs (52 atoms, 16 k-points): from 13 s (bands at 7 k-points) to 19 s (bands at 46 k-points) on 16 vCPUs (AMD EPYC), summing to 46 s.", "Together these used 49 vCPU-minutes."]}}